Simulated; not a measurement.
{"formula": "CrP2O6", "space_group": "C2/c", "property": "band gap", "method": {"name": "HSE06, without phonons or spin–orbit coupling", "program": "dft", "known_error": "In our tests on 44 magnetic insulators of 3d metals, HSE06 missed the measured gap, mostly an edge of absorption, by 0.7 eV on average, and was usually too wide."}, "notes": ["Whether the gap is direct is judged in the zone of the magnetic cell, which is twice as large as the crystal's primitive cell and folds its bands.", "Excitations within a partly filled d shell can absorb light far below this gap.", "The remaining notes are on the crystal's structure and ground state.", "r²SCAN+U can choose the wrong magnetic order, or give one to a crystal that really has none."], "values": {"band_gap_eV": 4.82, "gap_type": "indirect, but nearly direct", "least_direct_gap_eV": 4.85, "sizes_of_the_largest_moments_within_atomic_spheres_μB": {"Cr": 3.07}}, "structure": {"cell": {"a": 10.227, "b": 11.886, "c": 4.608, "beta": 105.19}, "sites": [["Cr", "4e", 0, 0.2149, 0.25], ["P", "8f", 0.2207, 0.4243, 0.4498], ["O", "8f", 0.1262, 0.332, 0.4735], ["O", "8f", 0.1311, 0.0954, 0.4393], ["O", "8f", 0.1818, 0.4651, 0.1086]], "relaxed_in": "r²SCAN+U (U = 1 eV on Cr)", "starting_structure": "a calculated one from the Alexandria database"}, "ground_state": {"method": "r²SCAN+U", "program": "dft", "energy_above_hull_meV_per_atom": 79, "band_gap_eV": 3.62, "magnetic_order": "antiferromagnetic"}, "notes_on_the_results": {"notes": ["The remaining notes are on the crystal's structure and ground state.", "Another structure of this formula, one from the Materials Project in space group C2/c too but with its atoms arranged differently, lies 28 meV per atom below the crystal."]}, "run_times": {"this_property": ["HSE06 single point with band energies (36 atoms, 12 k-points, bands at 7 k-points, spin-polarised): 42 s on 16 vCPUs (AMD EPYC)."]}}